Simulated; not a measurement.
{"material": "amorphous La₀.₇Ca₀.₃O₁.₃₅ on 4H-SiC", "family": "amorphous insulators on GaN and silicon carbide", "design": {"channel": "4H-SiC", "host": "La", "guest": "Ca", "share": 0.3, "nitrogen": 0}, "what": "one cell of amorphous La₀.₇Ca₀.₃O₁.₃₅", "formula": "Ca12La28O54", "method": "Quenched from the melt with the learned potential PET-MAD, which also gave the vibrations, and relaxed with its cell in r²SCAN (our DFT code). The gap with vibrations is from one snapshot, so its difference from the gap at rest is noisy. A gap is at Γ. It passes over one filled level for every 20 anions, and up to as many empty ones that are spread over fewer than ten atoms. The optical permittivity is from r²SCAN in VASP.", "check_against_measurements": {"summary": "Barriers for holes were compared with 18 photoemission values from three groups, mostly of simple oxides on GaN. A change of insulator within one group's values was 0.63 eV off, against 1.03 eV for predicting no change, but among the metal oxides alone it was hardly better than predicting no change. Barriers for electrons failed the same check (1.6 eV off, no better than no change), and oxynitrides, the interface's own dipole and the other properties are unchecked.", "properties": {"barrier for holes": {"bar": "missed, with an error in a change of 0.63 eV, where 0.5 was allowed and predicting no change gives 1.03", "least_change_taken_as_resolved": "0.65 eV"}}, "failed": {"barrier for electrons": "an error in a change of 1.63 eV, against a bar of 0.50 and 1.60 for predicting no change"}}, "known_limit": "Against 12 measured cases on GaN and SiC, ten of this method's conduction edges were within about 0.8 eV, as often high as low. MgO's was about 3 eV too low, and that of an oxide of Al and Ti 1.5 eV too high. So a change in the barrier for electrons between insulators was no better than predicting none.", "caveats": ["By our own rule, a cell is partly crystallised if its cations' strongest Bragg peak is over half a perfect crystal's. Glassy ones have 0.15 to 0.4 of it, and some lie between.", "The hybrid's gaps of these glasses can miss those of real films by about 2 eV either way. Silica's is 9.9 eV against a measured 8.9 (Afanas'ev and Stesmans, 2000), and MgO's barriers on GaN are 2.3 eV for holes and 0.1 for electrons, against a measured 1.2 and 2.8 (Supardan and colleagues, 2019)."], "quench_ps": 13.8, "partly_crystallised": false, "density_g_cm3": 5.129, "optical_permittivity_zz": 3.882, "gap_ev": {"r2scan": 3.562, "hse06": 4.528, "dielectric_dependent_pbe0": 5.324, "dielectric_dependent_pbe0_with_vibrations": 5.28}, "cations": {"Ca": {"anions_around": 4.917, "median_bond_angstrom": 2.328}, "La": {"anions_around": 5.929, "median_bond_angstrom": 2.438}}, "largest_force_left_ev_angstrom": 0.066, "structure_from_learned_potential": {"lattice_angstrom": [[11.939, 0.0, 0.0], [0.0, 11.939, 0.0], [0.0, 0.0, 11.939]], "sites_fractional": [["O", 0.9595, 0.3289, 0.0905], ["La", 0.4527, 0.8017, 0.5964], ["La", 0.228, 0.2793, 0.7736], ["O", 0.3906, 0.4861, 0.2354], ["La", 0.6626, 0.3463, 0.8727], ["La", 0.9548, 0.9661, 0.2475], ["O", 0.958, 0.8704, 0.7296], ["O", 0.5865, 0.9338, 0.8493], ["O", 0.3961, 0.7614, 0.4083], ["O", 0.6259, 0.5354, 0.8656], ["Ca", 0.1973, 0.4781, 0.3171], ["O", 0.307, 0.4345, 0.4678], ["La", 0.0328, 0.4522, 0.9503], ["O", 0.8149, 0.7916, 0.9174], ["La", 0.1228, 0.2237, 0.1727], ["Ca", 0.3701, 0.0854, 0.5176], ["Ca", 0.1457, 0.9144, 0.6945], ["O", 0.6387, 0.7609, 0.0899], ["La", 0.8711, 0.172, 0.0059], ["O", 0.6401, 0.8897, 0.3022], ["La", 0.4559, 0.5748, 0.8118], ["Ca", 0.2284, 0.7093, 0.8433], ["O", 0.8492, 0.0168, 0.8894], ["O", 0.7361, 0.0377, 0.6578], ["O", 0.312, 0.2508, 0.175], ["La", 0.9155, 0.4531, 0.2465], ["O", 0.4736, 0.3543, 0.9536], ["O", 0.8091, 0.0381, 0.1446], ["La", 0.9845, 0.882, 0.9496], ["O", 0.1852, 0.2982, 0.9641], ["Ca", 0.4304, 0.5745, 0.4028], ["O", 0.4054, 0.7646, 0.7835], ["O", 0.0686, 0.6685, 0.9326], ["O", 0.3769, 0.0795, 0.8967], ["O", 0.0617, 0.3453, 0.3243], ["O", 0.1095, 0.1029, 0.7595], ["O", 0.0919, 0.4178, 0.7482], ["O", 0.3252, 0.615, 0.9762], ["La", 0.491, 0.805, 0.2243], ["La", 0.6777, 0.5948, 0.5078], ["Ca", 0.7511, 0.6256, 0.9691], ["Ca", 0.9644, 0.6939, 0.4607], ["O", 0.2661, 0.924, 0.543], ["O", 0.3684, 0.2008, 0.6633], ["O", 0.5006, 0.214, 0.4655], ["La", 0.406, 0.8953, 0.9342], ["O", 0.1586, 0.7103, 0.6759], ["La", 0.4543, 0.3709, 0.5935], ["La", 0.1571, 0.6974, 0.1064], ["O", 0.4902, 0.596, 0.597], ["O", 0.0766, 0.0914, 0.3166], ["O", 0.5118, 0.9836, 0.5809], ["O", 0.882, 0.5268, 0.8564], ["O", 0.777, 0.3347, 0.3064], ["O", 0.1345, 0.5074, 0.1338], ["La", 0.8967, 0.4162, 0.687], ["Ca", 0.1846, 0.0772, 0.9302], ["O", 0.7893, 0.1124, 0.3968], ["O", 0.8956, 0.2493, 0.5789], ["O", 0.875, 0.8477, 0.3869], ["Ca", 0.7047, 0.1653, 0.2386], ["O", 0.5007, 0.9721, 0.0894], ["O", 0.6687, 0.7817, 0.5875], ["O", 0.6012, 0.2754, 0.7081], ["La", 0.7092, 0.9494, 0.4684], ["Ca", 0.9605, 0.209, 0.4119], ["La", 0.6867, 0.9389, 0.0228], ["O", 0.0426, 0.064, 0.057], ["La", 0.751, 0.8661, 0.7491], ["O", 0.2838, 0.8172, 0.1997], ["O", 0.7289, 0.4387, 0.5941], ["O", 0.1951, 0.8893, 0.8957], ["La", 0.6959, 0.2753, 0.4947], ["O", 0.776, 0.5467, 0.1398], ["La", 0.2227, 0.8241, 0.3843], ["O", 0.5563, 0.2733, 0.2067], ["La", 0.7681, 0.7304, 0.2434], ["O", 0.9727, 0.5774, 0.6034], ["O", 0.1419, 0.6445, 0.3989], ["O", 0.8372, 0.5966, 0.3705], ["O", 0.5986, 0.6439, 0.314], ["La", 0.9107, 0.1117, 0.7188], ["La", 0.5376, 0.0957, 0.7356], ["La", 0.4714, 0.1779, 0.0563], ["Ca", 0.417, 0.3098, 0.3251], ["O", 0.3246, 0.4531, 0.7248], ["Ca", 0.9753, 0.6786, 0.7632], ["O", 0.9915, 0.8033, 0.1415], ["O", 0.8612, 0.269, 0.8341], ["O", 0.5679, 0.4339, 0.419], ["La", 0.619, 0.459, 0.2298], ["La", 0.3258, 0.4347, 0.0585], ["O", 0.6645, 0.1805, 0.9979], ["La", 0.1742, 0.5378, 0.6013]]}, "structure_after_r2scan": {"lattice_angstrom": [[12.134, 0.407, 0.722], [0.407, 11.629, 0.025], [0.722, 0.025, 12.065]], "sites_fractional": [["O", 0.9528, 0.3139, 0.112], ["La", 0.434, 0.7763, 0.616], ["La", 0.2804, 0.2965, 0.8219], ["O", 0.3373, 0.5147, 0.2543], ["La", 0.6939, 0.353, 0.8083], ["La", 0.914, 0.0012, 0.248], ["O", 0.941, 0.8437, 0.6538], ["O", 0.5845, 0.9263, 0.8601], ["O", 0.3826, 0.7911, 0.4194], ["O", 0.6198, 0.5181, 0.9051], ["Ca", 0.169, 0.5213, 0.3554], ["O", 0.2888, 0.461, 0.4836], ["La", 0.021, 0.4727, 0.9655], ["O", 0.8162, 0.7717, 0.8818], ["La", 0.1248, 0.2094, 0.1581], ["Ca", 0.3859, 0.0641, 0.5248], ["Ca", 0.1239, 0.8916, 0.6353], ["O", 0.6664, 0.7685, 0.1032], ["La", 0.8622, 0.1849, 0.007], ["O", 0.5864, 0.9433, 0.3364], ["La", 0.451, 0.5543, 0.8485], ["Ca", 0.2298, 0.7302, 0.8526], ["O", 0.8454, 0.0135, 0.8951], ["O", 0.7381, 0.0371, 0.6501], ["O", 0.3111, 0.2528, 0.1679], ["La", 0.935, 0.4389, 0.2665], ["O", 0.4075, 0.3658, 0.9366], ["O", 0.767, 0.0682, 0.1372], ["La", 0.9794, 0.8722, 0.9437], ["O", 0.1653, 0.3237, 0.9916], ["Ca", 0.4229, 0.5899, 0.3992], ["O", 0.417, 0.7549, 0.8147], ["O", 0.0571, 0.6726, 0.8956], ["O", 0.3565, 0.0835, 0.9162], ["O", 0.0924, 0.3313, 0.3268], ["O", 0.0767, 0.9919, 0.7879], ["O", 0.1165, 0.4117, 0.7726], ["O", 0.2965, 0.6166, 0.9855], ["La", 0.5079, 0.8159, 0.2424], ["La", 0.694, 0.5635, 0.4967], ["Ca", 0.7467, 0.6172, 0.9731], ["Ca", 0.9436, 0.7266, 0.4786], ["O", 0.2059, 0.0146, 0.5062], ["O", 0.3797, 0.1892, 0.67], ["O", 0.4654, 0.1956, 0.4241], ["La", 0.402, 0.8931, 0.9749], ["O", 0.2392, 0.7423, 0.6639], ["La", 0.4581, 0.35, 0.5639], ["La", 0.1549, 0.7299, 0.1311], ["O", 0.5036, 0.593, 0.5815], ["O", 0.0872, 0.0555, 0.2973], ["O", 0.5171, 0.9541, 0.6079], ["O", 0.8808, 0.5047, 0.8467], ["O", 0.7673, 0.3775, 0.3591], ["O", 0.0985, 0.5396, 0.1527], ["La", 0.9564, 0.3936, 0.6768], ["Ca", 0.1705, 0.0507, 0.9173], ["O", 0.7658, 0.0983, 0.3843], ["O", 0.9491, 0.2134, 0.5666], ["O", 0.8527, 0.8555, 0.3646], ["Ca", 0.6169, 0.124, 0.2797], ["O", 0.5072, 0.9901, 0.0993], ["O", 0.7249, 0.7411, 0.5739], ["O", 0.6081, 0.2717, 0.6582], ["La", 0.6937, 0.9341, 0.4771], ["Ca", 0.0999, 0.1709, 0.4432], ["La", 0.6878, 0.9441, 0.0115], ["O", 0.02, 0.0754, 0.048], ["La", 0.7344, 0.8459, 0.7336], ["O", 0.3192, 0.8304, 0.1753], ["O", 0.778, 0.424, 0.6198], ["O", 0.1945, 0.8707, 0.9746], ["La", 0.7657, 0.2459, 0.5111], ["O", 0.8179, 0.5407, 0.1318], ["La", 0.2236, 0.8841, 0.3522], ["O", 0.5579, 0.2862, 0.1811], ["La", 0.8022, 0.7188, 0.2312], ["O", 0.0221, 0.5719, 0.5944], ["O", 0.1208, 0.7271, 0.3495], ["O", 0.8647, 0.6018, 0.3744], ["O", 0.6152, 0.6443, 0.3177], ["La", 0.9107, 0.0737, 0.7169], ["La", 0.5424, 0.0962, 0.748], ["La", 0.4724, 0.1941, 0.0414], ["Ca", 0.3975, 0.3253, 0.3097], ["O", 0.3526, 0.4514, 0.7264], ["Ca", 0.9479, 0.6678, 0.7592], ["O", 0.9603, 0.8237, 0.1317], ["O", 0.8741, 0.2527, 0.8135], ["O", 0.5329, 0.4288, 0.3929], ["La", 0.6451, 0.4465, 0.2327], ["La", 0.2848, 0.4478, 0.0905], ["O", 0.6282, 0.1905, 0.9025], ["La", 0.2055, 0.5462, 0.641]]}, "run_times": ["r²SCAN and HSE06 on the channel's crystal in our DFT code (8 atoms): 8 s on 16 vCPUs (Intel Xeon).", "melt, quench and vibrations of the glass with PET-MAD, 6 runs (94 atoms): 1,163 to 2,725 s each on 4 vCPUs (AMD EPYC, Intel Xeon).", "r²SCAN relaxation of the glass in our DFT code, 6 runs (94 atoms): 136 to 873 s each on 16 vCPUs (AMD EPYC, Intel Xeon).", "levels of the glass in our DFT code, once with HSE06 and twice with dielectric-dependent PBE0, 6 runs (94 atoms): 455 to 808 s each on 16 vCPUs (AMD EPYC, Intel Xeon).", "melt and quench of the insulator on the channel with PET-MAD, 10 runs (267 atoms): 797 to 1,412 s each on 16 vCPUs (AMD EPYC, Intel Xeon).", "r²SCAN relaxation of the stack in our DFT code, 10 runs (363 atoms): 233 to 572 s each on 16 vCPUs (AMD EPYC, Intel Xeon)."]}